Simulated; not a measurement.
{"formula": "KLu5S8", "space_group": "C2/m", "property": "Bader charges", "method": {"name": "r²SCAN+rVV10, with Bader's analysis of the density", "program": "our DFT code", "known_error": "In our tests on over 100 crystals, our DFT code's and VASP's mean charges of an element differed by 0.01 e in the median, and by about 0.3 e at most, in perchlorates, where our DFT code's match a calculation with all the electrons."}, "notes": ["Sites are numbered by element in the order of the structure's list, and are given only where an element's atoms differ by 0.05 e or more.", "A Bader charge is not an oxidation state: in a salt it's usually smaller, and in an alloy it also counts how the atoms share the space.", "Our own script averages the atoms' charges, and gives any maximum of the density on a bond between two like atoms of a non-metal or metalloid to those atoms.", "The remaining notes are on the crystal's structure and ground state.", "The gap in r²SCAN+rVV10 is typically 20 to 30% too narrow, by our tests."], "structure": {"cell": {"a": 19.806, "b": 3.868, "c": 9.307, "beta": 104.48}, "sites": [["K", "2a", 0, 0, 0], ["Lu", "2d", 0, 0.5, 0.5], ["Lu", "4i", 0.1548, 0, 0.445], ["Lu", "4i", 0.2021, 0, 0.8412], ["S", "4i", 0.0785, 0, 0.646], ["S", "4i", 0.2714, 0, 0.3553], ["S", "4i", 0.3313, 0, 0.0034], ["S", "4i", 0.421, 0, 0.6976]], "relaxed_in": "r²SCAN+rVV10", "starting_structure": "a calculated one from the Open Quantum Materials Database"}, "values": {"mean_charges_e": {"K": 0.88, "Lu": 1.97, "S": -1.34}, "charges_of_unlike_sites_e": {"S1": -1.34, "S2": -1.39, "S3": -1.31, "S4": -1.33}, "mean_basin_volumes_Å3": {"K": 25.1, "Lu": 13.7, "S": 31.4}}, "ground_state": {"method": "r²SCAN+rVV10", "program": "our DFT code", "energy_above_hull_meV_per_atom": 27, "magnetic_order": "none"}, "run_times": {"this_property": ["Our DFT code, r²SCAN+rVV10 single point with Bader charges (14 atoms, 120 k-points): 12 s on 16 vCPUs (AMD EPYC)."]}}